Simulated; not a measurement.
{"formula": "C8H14N2O7S2", "space_group": "P2/c", "property": "effective masses", "method": {"name": "r²SCAN+rVV10 without spin–orbit coupling or phonons, as the bare bands' conductivity masses, averaged over each edge's carriers at 300 K", "program": "The DFT code and BoltzTraP2 26.3.1"}, "notes": ["A carrier's mass is the harmonic mean over directions.", "The distance to the next band is the least at one k-point, among the states within 0.1 eV of the edge.", "A density-of-states mass gives the effective density of states at 300 K, and can lie under the conductivity mass where a band isn't parabolic.", "Values are capped at 50 mₑ. A heavier mass is only rough, and the interpolation's noise can make it far too light.", "Coordinates of k are in the reciprocal axes of the conventional cell.", "The remaining notes are on the crystal's structure and ground state.", "In a crystal of molecules, the gap in r²SCAN+rVV10 was typically 35 to 45% narrower than by G₀W₀ in our tests."], "values": {"electron_mass_mₑ": 13, "electron_masses_by_direction_mₑ": {"along b": 4.7, "at 16° from the normal to the ab plane": "over 50", "at 16° from a": "over 50"}, "electron_density_of_states_mass_mₑ": 13, "effective_density_of_conduction_states_at_300_K_per_cm3": 1.2e+21, "conduction_bottom_at": "near k = (0.4, 0.5, 0.4)", "distance_to_the_next_conduction_band_eV": 0.0, "hole_mass_mₑ": 15, "hole_masses_by_direction_mₑ": {"along a": 7.9, "along b": 15, "along c": "over 50"}, "hole_density_of_states_mass_mₑ": 12, "effective_density_of_valence_states_at_300_K_per_cm3": 1.1e+21, "valence_top_at": "near k = (0.4, 0.5, 0.4)", "distance_to_the_next_valence_band_eV": 0.0}, "structure": {"cell": {"a": 8.293, "b": 5.356, "c": 14.816, "beta": 91.36}, "sites": [["C", "4g", 0.1898, 0.0984, 0.4806], ["C", "4g", 0.2803, 0.4487, 0.4034], ["C", "4g", 0.4174, 0.384, 0.8771], ["C", "4g", 0.424, 0.2626, 0.2232], ["H", "4g", 0.0528, 0.3472, 0.7955], ["H", "4g", 0.1034, 0.213, 0.5162], ["H", "4g", 0.1125, -0.0176, 0.2093], ["H", "4g", 0.1324, 0.0141, 0.4211], ["H", "4g", 0.2419, -0.0421, 0.5255], ["H", "4g", 0.3805, 0.2749, 0.8179], ["H", "4g", 0.4368, 0.251, 0.9326], ["O", "2e", 0, 0.7602, 0.25], ["O", "4g", 0.1401, 0.502, 0.8848], ["O", "4g", 0.1799, 0.125, 0.1898], ["O", "4g", 0.3231, 0.2519, 0.4526], ["N", "4g", 0.3159, 0.1021, 0.2441], ["S", "4g", 0.3866, 0.4758, 0.1349]], "relaxed_in": "r²SCAN+rVV10", "starting_structure": "a measured one from the Crystallography Open Database"}, "ground_state": {"method": "r²SCAN+rVV10", "program": "dft", "energy_above_hull_meV_per_atom": 315, "magnetic_order": "none"}, "notes_on_the_results": {"notes": ["Electrons, whose edge lies at a point near k = (0.4, 0.5, 0.4): 4.70 mₑ along b, 71 at 16° from the normal to the ab plane and 260 at 16° from a, with a harmonic mean of 13.0. Their density-of-states mass, with all bands and valleys, is 13.4 mₑ. At the edge's own wavevector, the next band lies 0.01 eV higher. Among the states within 0.1 eV of the edge, that vertical distance falls to zero.", "Holes, whose edge lies at a point near k = (0.4, 0.5, 0.4): 7.92 mₑ along a, 15.4 along b and 76 along c, with a harmonic mean of 14.7. Their density-of-states mass, with all bands and valleys, is 12.2 mₑ. At the edge's own wavevector, the next band lies 0.02 eV lower. Among the states within 0.1 eV of the edge, that vertical distance falls to zero.", "The remaining notes are on the crystal's structure and ground state.", "Its volume ends 7% smaller than in the measured structure from which it began. The calculation leaves out thermal and zero-point expansion."], "on_the_method": {"known_error": "We have no test on crystals of molecules or on bands as narrow as its electrons' and holes', whose masses depend strongly on the functional, and whose real carriers often hop as small polarons."}}, "run_times": {"this_property": ["r²SCAN+rVV10 single point with band energies, 6 runs (66 atoms, 18 k-points): from 5 s (bands at 2 k-points) to 71 s (bands at 320 k-points) on 16 vCPUs (AMD EPYC), summing to 2.9 min.", "BoltzTraP2, band interpolation and Boltzmann transport (66 atoms, 12 bands, 180 irreducible k-points): 4 s on 4 vCPUs (Intel Xeon).", "Together these used 46 vCPU-minutes."]}}